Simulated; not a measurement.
{"material": "amorphous SiO₂/largely crystalline HfO₂ with an oxide layer of Al, at 3.6×10¹⁴ cations/cm²", "family": "thinner and thicker dipole layers between amorphous silica and largely crystalline hafnia", "design": {"dopant": "Al", "codopant": null, "share": 50, "cations": 4}, "added_cations_1e14_per_cm2": {"Al": 3.63}, "method": "Learned potentials made this structure. NEP89 quenched the two films, and PET-MAD relaxed them, and then, with every mass set to 25 u, melted the middle of the stack at 5000 K, held it at 3200 K for 4.5 ps, cooled it to 1400 K in 9 ps and then to 100 K, and relaxed it. r²SCAN at 500 eV (PAW, Γ point, dipole correction) then relaxed it for up to 12 steps, towards 0.12 eV/Å. Atoms tagged 0 stayed where the potentials put them, and those tagged 2 moved as one body. The undoped stacks' and crystalline oxides' values were calculated beforehand in the DFT code, with the same PAW files. A threshold shift is the vacuum step of a blank, which is the same stack with a layer of HfO₂, less this stack's. The blank's layer has as many cations as this one. What HSE06 adds to the blank is taken from a blank with eight. No cell was tested for whether bonds still join the silica to the hafnia.", "check_against_measurements": "At this dose the method failed its check. With La, Al and Y, mean shifts from the blank were 0.165 V off, where predicting no shift gives 0.166, though the three came out in the measured order. From the stack with no layer, which wasn't the check's zero, they were 0.05 V off. The measured values were interpolated or scaled from other doses, and the other elements and quantities are unchecked at this one. Measured with Al alone, in other stacks: +40 mV for each 10¹⁴/cm² (Suarez-Segovia et al., IEEE Electron Device Letters), and +0.12 V for 0.56 nm of its oxide (Zheng et al., IEEE Transactions on Electron Devices, 2022).", "limits": "There is no silicon channel, gate metal or fixed charge, and the layer was put at the interface by hand. The potentials have no explicit long-range electrostatics. PET-MAD's energies favour large dipoles more than r²SCAN's do, so it probably exaggerates differences between layers. The slab's free faces can set its gap. The melt's height is fixed by an assumed volume for each oxide, which the added thickness mostly repeats.", "note": "This is one small glass. Its step scatters from glass to glass by 0.6 to 1.2 V, depending on the layer, so only the mean of many is a prediction. A state's shares are as the DFT code divides it among the atoms, and another division would give other shares.", "zero_of_the_shifts": "The blank only adds HfO₂ to HfO₂, which should shift nothing, yet its vacuum step lies 0.21 ± 0.05 V from that of the stack with no layer, for an unknown cause. So the zero of these shifts is unsure by about that much, and those from the blank were mostly more negative than the measured ones.", "threshold_shift_of_all_cells_V": {"mean": 0.254, "standard_error": 0.081, "cells": 128, "mean_from_the_stack_with_no_layer": 0.468}, "r2SCAN": {"vacuum_step_hafnia_less_silica_eV": -2.307, "slab_gap_eV": 4.21, "highest_filled_state_shares": {"O": 0.96, "Si": 0.03, "Hf": 0.0, "Al": 0.0}, "lowest_empty_state_shares": {"O": 0.4, "Si": 0.0, "Hf": 0.6, "Al": 0.0}, "threshold_shift_V": 0.515, "largest_force_left_eV_per_angstrom": 0.089, "dopants": {"Al": {"effective_coordination_number": 4.11, "oxygen_bond_angstrom": 1.778, "share_of_its_oxygens_on_Si": 0.38, "share_of_its_oxygens_on_Hf": 0.75}}, "Si_O_Si_bridges": 42, "oxygens_on_one_Si": 12, "O_O_bonds": 0}, "structure_from_the_learned_potentials": {"cell_angstrom": [10.5, 10.5, 28.0], "elements": "O Si O O O O O O O O O O O Si Si Si O O Si Si O O O O Si Si O Si Si O Si O Si O O O O Si O Si Si O O O Si O O O O O Si O O O O O O O Si O Si O Si O O Si Si Si Si O O O O Hf O O O Hf O O O Hf O O Hf O O Hf Hf O O Hf O O O O Hf O O O O Hf Hf O Hf O Hf Hf O Hf O O O Hf O O Hf O O Hf O O O Hf Hf O Hf O O O O Hf Hf O O Hf O O O O O Hf O O O Al Al O Al Al O O O O", "tags": "1001100011101111001100100000111001101100011111010110100111100001110011001211212221112211222111111221212222212112122211212211211122122112211122211111111111", "positions_angstrom": [[5.598, 0.702, 11.737], [8.002, 7.991, 6.311], [7.133, 3.147, 7.682], [7.695, 6.859, 9.828], [0.98, 4.841, 10.661], [8.863, 3.274, 5.774], [6.727, 7.056, 5.924], [1.797, 2.548, 8.76], [2.025, 5.578, 14.586], [4.325, 4.753, 13.109], [3.223, 6.229, 11.252], [3.029, 1.208, 6.846], [9.749, 8.658, 10.128], [4.589, 10.088, 12.343], [8.852, 2.768, 13.559], [2.482, 7.007, 15.05], [7.755, 9.486, 5.649], [6.931, 1.698, 5.425], [4.413, 5.067, 11.489], [1.776, 9.612, 13.277], [6.109, 5.636, 8.057], [7.339, 0.576, 7.785], [5.361, 9.415, 13.616], [2.779, 5.827, 8.662], [5.842, 5.8, 6.47], [6.678, 1.872, 8.552], [9.803, 2.257, 8.229], [6.895, 0.259, 6.226], [3.831, 8.707, 9.61], [1.715, 3.421, 12.776], [0.509, 3.665, 11.752], [10.271, 7.116, 8.442], [10.006, 3.238, 6.911], [0.156, 2.384, 10.815], [5.995, 3.209, 12.211], [5.298, 10.439, 6.228], [5.791, 5.568, 10.819], [6.706, 1.878, 11.639], [10.113, 4.796, 7.357], [2.876, 5.554, 7.062], [8.895, 7.682, 9.1], [7.13, 2.003, 10.082], [8.043, 1.724, 12.574], [4.283, 9.135, 11.097], [5.986, 10.339, 14.803], [9.911, 2.113, 14.544], [8.03, 8.326, 7.895], [3.604, 4.021, 10.497], [1.516, 6.285, 6.478], [5.644, 1.367, 14.443], [0.783, 9.281, 10.262], [4.183, 9.732, 8.394], [3.129, 10.486, 12.953], [0.881, 2.665, 6.262], [4.234, 6.1, 6.339], [7.062, 7.288, 15.169], [2.11, 8.165, 14.01], [2.169, 8.572, 9.644], [2.489, 5.222, 10.159], [3.01, 3.944, 6.869], [10.464, 6.344, 7.018], [6.355, 4.455, 5.654], [4.367, 0.51, 7.432], [9.62, 3.883, 12.619], [0.664, 0.225, 9.491], [6.128, 6.444, 9.483], [2.219, 2.569, 7.181], [7.271, 3.165, 6.069], [0.444, 1.819, 9.342], [4.933, 7.531, 9.292], [9.401, 7.14, 6.012], [5.075, 1.674, 8.334], [4.109, 10.187, 18.605], [9.183, 10.172, 22.147], [0.43, 10.085, 18.814], [3.553, 7.515, 18.888], [5.682, 8.709, 20.754], [9.132, 6.065, 18.414], [2.183, 0.932, 20.567], [2.184, 3.457, 20.756], [7.433, 0.966, 22.523], [5.596, 3.296, 14.159], [3.694, 3.273, 15.086], [9.733, 10.171, 16.602], [7.432, 7.59, 21.044], [3.931, 6.217, 22.515], [5.863, 2.367, 16.977], [4.146, 3.598, 17.102], [2.183, 10.174, 22.149], [3.934, 9.025, 22.575], [9.181, 0.926, 20.564], [5.81, 0.844, 18.366], [7.447, 2.02, 18.98], [0.388, 4.888, 18.792], [1.302, 1.656, 16.654], [7.502, 7.235, 19.021], [7.614, 3.568, 16.771], [3.933, 0.966, 22.519], [2.183, 8.707, 20.756], [1.022, 9.375, 11.862], [5.684, 6.183, 20.562], [2.196, 5.938, 18.472], [3.933, 2.342, 21.048], [9.183, 3.452, 20.759], [5.683, 4.926, 22.144], [7.43, 3.776, 22.574], [3.931, 7.593, 21.046], [0.358, 3.426, 17.371], [7.432, 9.024, 22.571], [7.584, 8.629, 16.496], [3.771, 2.21, 18.623], [0.434, 3.773, 22.574], [4.375, 5.177, 18.305], [5.684, 10.175, 22.147], [9.184, 8.704, 20.756], [0.43, 6.214, 22.524], [9.131, 0.737, 18.449], [2.244, 9.69, 16.988], [9.186, 6.176, 20.563], [2.145, 0.739, 18.387], [2.177, 6.181, 20.565], [3.933, 3.776, 22.574], [9.342, 4.716, 16.791], [0.478, 8.692, 17.349], [0.432, 7.587, 21.049], [4.066, 7.21, 15.441], [3.981, 8.64, 17.297], [1.889, 7.182, 16.643], [0.433, 9.023, 22.575], [7.432, 6.217, 22.515], [5.75, 4.716, 15.85], [2.182, 4.925, 22.147], [7.432, 2.339, 21.049], [0.509, 7.349, 18.89], [2.22, 4.291, 17.195], [0.433, 2.338, 21.048], [5.683, 3.459, 20.753], [9.266, 7.571, 16.991], [5.728, 7.346, 17.339], [0.456, 2.136, 18.956], [5.685, 0.933, 20.567], [9.183, 4.924, 22.148], [0.431, 0.964, 22.519], [9.105, 2.212, 17.069], [7.254, 4.911, 18.232], [0.122, 0.848, 15.482], [5.666, 6.495, 15.729], [5.371, 9.907, 16.317], [2.749, 4.198, 13.884], [5.981, 6.129, 18.708], [7.538, 10.029, 15.084], [7.674, 3.426, 14.607], [7.418, 10.089, 18.131], [0.872, 10.322, 14.356]]}, "structure_after_r2SCAN": {"cell_angstrom": [10.5, 10.5, 28.0], "elements": "O Si O O O O O O O O O O O Si Si Si O O Si Si O O O O Si Si O Si Si O Si O Si O O O O Si O Si Si O O O Si O O O O O Si O O O O O O O Si O Si O Si O O Si Si Si Si O O O O Hf O O O Hf O O O Hf O O Hf O O Hf Hf O O Hf O O O O Hf O O O O Hf Hf O Hf O Hf Hf O Hf O O O Hf O O Hf O O Hf O O O Hf Hf O Hf O O O O Hf Hf O O Hf O O O O O Hf O O O Al Al O Al Al O O O O", "tags": "1001100011101111001100100000111001101100011111010110100111100001110011001211212221112211222111111221212222212112122211212211211122122112211122211111111111", "positions_angstrom": [[5.557, 0.817, 11.596], [8.002, 7.991, 6.311], [7.133, 3.147, 7.682], [7.695, 6.872, 9.831], [0.945, 4.885, 10.555], [8.863, 3.274, 5.774], [6.727, 7.056, 5.924], [1.797, 2.548, 8.76], [1.986, 5.834, 14.458], [4.309, 4.937, 13.075], [3.216, 6.248, 11.204], [3.029, 1.208, 6.846], [9.741, 8.675, 10.113], [4.557, 10.23, 12.243], [8.77, 3.026, 13.427], [2.476, 7.276, 14.854], [7.755, 9.486, 5.649], [6.931, 1.698, 5.425], [4.423, 5.082, 11.437], [1.754, 9.867, 13.142], [6.109, 5.636, 8.057], [7.339, 0.576, 7.785], [5.349, 9.605, 13.533], [2.779, 5.827, 8.662], [5.842, 5.8, 6.47], [6.678, 1.872, 8.552], [9.803, 2.257, 8.229], [6.895, 0.259, 6.226], [3.813, 8.716, 9.601], [1.623, 3.613, 12.762], [0.454, 3.759, 11.669], [10.271, 7.116, 8.442], [10.006, 3.238, 6.911], [0.194, 2.39, 10.822], [5.86, 3.352, 12.121], [5.298, 10.439, 6.228], [5.79, 5.594, 10.78], [6.625, 2.028, 11.581], [10.113, 4.796, 7.357], [2.876, 5.554, 7.062], [8.895, 7.682, 9.1], [7.14, 2.108, 10.06], [7.939, 1.922, 12.546], [4.244, 9.176, 11.09], [6.007, 10.6, 14.636], [9.916, 2.419, 14.335], [8.03, 8.326, 7.895], [3.572, 4.024, 10.502], [1.516, 6.285, 6.478], [5.592, 1.583, 14.241], [0.76, 9.332, 10.191], [4.183, 9.732, 8.394], [3.118, 10.715, 12.83], [0.881, 2.665, 6.262], [4.234, 6.1, 6.339], [7.102, 7.586, 15.033], [2.092, 8.406, 13.809], [2.149, 8.586, 9.639], [2.475, 5.234, 10.136], [3.01, 3.944, 6.869], [10.464, 6.344, 7.018], [6.355, 4.455, 5.654], [4.367, 0.51, 7.432], [9.514, 4.078, 12.406], [0.637, 0.237, 9.376], [6.133, 6.472, 9.46], [2.219, 2.569, 7.181], [7.271, 3.165, 6.069], [0.442, 1.834, 9.328], [4.936, 7.557, 9.295], [9.401, 7.14, 6.012], [5.075, 1.674, 8.334], [4.089, 10.641, 18.341], [9.194, 10.699, 21.871], [0.464, 10.546, 18.582], [3.56, 8.003, 18.646], [5.694, 9.235, 20.478], [9.15, 6.511, 18.155], [2.194, 1.458, 20.291], [2.195, 3.983, 20.479], [7.445, 1.492, 22.247], [5.576, 3.518, 14.108], [3.66, 3.53, 15.01], [9.76, 10.629, 16.415], [7.443, 8.117, 20.768], [3.943, 6.743, 22.239], [5.811, 2.724, 16.679], [4.149, 4.037, 16.944], [2.195, 10.7, 21.872], [3.946, 9.551, 22.299], [9.192, 1.452, 20.288], [5.799, 1.251, 18.104], [7.445, 2.592, 18.628], [0.396, 5.361, 18.531], [1.34, 2.096, 16.414], [7.517, 7.771, 18.698], [7.59, 3.91, 16.729], [3.945, 1.493, 22.242], [2.195, 9.233, 20.48], [0.968, 9.61, 11.769], [5.695, 6.709, 20.286], [2.21, 6.388, 18.24], [3.944, 2.868, 20.772], [9.194, 3.978, 20.483], [5.694, 5.452, 21.868], [7.441, 4.302, 22.298], [3.943, 8.119, 20.769], [0.37, 3.882, 17.111], [7.443, 9.551, 22.294], [7.546, 8.912, 16.388], [3.812, 2.67, 18.454], [0.446, 4.3, 22.298], [4.359, 5.644, 18.132], [5.695, 10.701, 21.871], [9.196, 9.23, 20.48], [0.442, 6.741, 22.248], [9.163, 1.177, 18.186], [2.247, 10.125, 16.738], [9.198, 6.702, 20.287], [2.157, 1.186, 18.138], [2.189, 6.707, 20.289], [3.945, 4.302, 22.297], [9.291, 5.12, 16.602], [0.492, 9.144, 17.087], [0.444, 8.113, 20.773], [4.058, 7.48, 15.208], [3.949, 9.057, 17.03], [1.912, 7.58, 16.43], [0.445, 9.549, 22.299], [7.444, 6.744, 22.239], [5.735, 5.069, 15.733], [2.194, 5.451, 21.871], [7.443, 2.865, 20.773], [0.521, 7.831, 18.64], [2.242, 4.727, 17.001], [0.445, 2.865, 20.772], [5.694, 3.985, 20.477], [9.316, 7.982, 16.727], [5.688, 7.747, 17.098], [0.485, 2.624, 18.696], [5.697, 1.459, 20.29], [9.194, 5.45, 21.871], [0.442, 1.49, 22.243], [9.167, 2.632, 16.818], [7.255, 5.377, 18.088], [0.181, 1.23, 15.279], [5.66, 6.828, 15.507], [5.399, 10.269, 16.171], [2.708, 4.427, 13.79], [5.972, 6.587, 18.472], [7.548, 10.299, 14.951], [7.643, 3.695, 14.502], [7.44, 10.564, 17.955], [0.887, 10.566, 14.264]]}, "run_times": ["melt and quench of 2 cells with the learned potential PET-MAD, 64 runs (154 atoms): 1,910 to 7,190 s each on 4 vCPUs (AMD EPYC, Intel Xeon).", "r²SCAN relaxation, 128 runs (154 atoms): 103 to 840 s each on 16 vCPUs (AMD EPYC, Intel Xeon).", "HSE06 single point, 4 runs (154 atoms): 361 to 595 s each on 16 vCPUs (AMD EPYC)."]}